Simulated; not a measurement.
{"formula": "Y3Pd2Al7", "space_group": "R-3m", "property": "Bader charges", "method": {"name": "r²SCAN, with Bader's analysis of the density", "program": "our DFT code", "known_error": "In our tests on over 100 crystals, our DFT code's and VASP's mean charges of an element differed by 0.01 e in the median, and by about 0.3 e at most, in perchlorates, where our DFT code's match a calculation with all the electrons."}, "notes": ["Sites are numbered by element in the order of the structure's list, and are given only where an element's atoms differ by 0.05 e or more.", "A Bader charge is not an oxidation state: in a salt it's usually smaller, and in an alloy it also counts how the atoms share the space.", "Our own script averages the atoms' charges, and gives any maximum of the density on a bond between two like atoms of a non-metal or metalloid to those atoms.", "Electrons between the atoms, as in an electride, count as an atom's unless the density has a maximum there."], "values": {"mean_charges_e": {"Y": 1.51, "Pd": -2.46, "Al": 0.05}, "charges_of_unlike_sites_e": {"Y1": 1.71, "Y2": 1.41, "Al1": -0.52, "Al2": 0.15}, "mean_basin_volumes_Å3": {"Y": 16.7, "Pd": 27.0, "Al": 17.4}}, "structure": {"cell": {"a": 5.488, "c": 25.96}, "sites": [["Y", "3a", 0, 0, 0], ["Y", "6c", 0, 0, 0.1437], ["Pd", "6c", 0, 0, 0.3355], ["Al", "3b", 0, 0, 0.5], ["Al", "18h", 0.1637, 0.8363, 0.2542]], "relaxed_in": "r²SCAN", "starting_structure": "a calculated one from the Alexandria database"}, "ground_state": {"method": "r²SCAN", "program": "our DFT code", "energy_above_hull_meV_per_atom": 0, "magnetic_order": "none"}, "run_times": {"this_property": ["Our DFT code, r²SCAN single point with Bader charges (12 atoms, 500 k-points): 38 s on 4 vCPUs (AMD EPYC)."]}}